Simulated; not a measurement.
{"formula": "Sc6NiSi2", "space_group": "P-62m", "property": "optical response and colour of a metal", "method": {"name": "r²SCAN", "program": "dft", "known_error": "In our tests on 21 metals, its reflectance near 633 nm missed the measured one by 4 percentage points in the median, but by 19 to 28 in copper, TiN and AuAl₂, and in an earlier test by 38 in VN."}, "notes": ["The spectrum is that of independent particles, without local fields or spin–orbit coupling. The free electrons' damping isn't calculated, but taken as 0.1 eV. The transitions between bands are smeared by 0.1 eV, and their lifetimes, which would smooth peaks and dips, are left out.", "A reflectance is a flat surface's at normal incidence, and the colour is that of its mirror reflection in daylight. They and ε are means over polarisations. The film is free-standing and has that mean ε, and the sunlight is AM1.5G. The sphere is far smaller than the wavelength, and a value for a range is a mean over photon energy. The dip is the lowest clear local minimum from 390 to 750 nm, and its place is only rough.", "These are the figures of the magnetic order that is given, and can change much with that order. The plasma energy and colour can be far off if the moments are false.", "The lowest plasmon is taken as the first energy at which ε₁ rises through zero with an ε₂ under 2, or under 5 if that zero is sharp. The strongest peak of energy loss can lie far higher. Over 8 eV ε₁ often grazes zero, so the plasmon can be many eV wide, and another zero could have counted. Its energy hasn't been tested against measurement.", "The remaining notes are on the crystal's structure and ground state.", "r²SCAN can give a metal moments that are too large, or that the real one lacks, and can choose the wrong order."], "values": {"unscreened_plasma_energy_of_free_electrons_eV": 2.35, "least_unscreened_plasma_energy_over_polarisations_eV": 1.3, "polarisation_of_plasmon_and_onset": "along c", "lowest_plasmon_eV": 14.75, "interband_onset_eV": null, "reflectance_percent": {"450 nm": 46, "550 nm": 45, "633 nm": 39, "650 nm": 41}, "permittivity_at_633_nm": {"ε1": 3.3, "ε2": 11}, "dip_in_reflectance": {"wavelength_nm": 620, "reflectance_percent": 38}, "interband_ε2": {"0.5 eV": 46, "0.75 eV": 28, "1 eV": 35, "1.25 eV": 24, "1.5 eV": 18, "2 eV": 11, "3 eV": 12, "5 eV": 7.2}, "colour_CIELAB": {"L*": 72, "a*": -6, "b*": -3, "C*": 7}, "sunlight_absorbed_by_an_opaque_piece_percent": 49, "daylight_through_a_10_nm_film_percent": 30, "width_of_hyperbolic_range_eV": 0.0, "absorption_of_a_small_sphere_in_water_um2_per_um3": {"400 to 700 nm": 17, "700 to 1350 nm": 6.9}, "mean_interband_ε2_from_800_to_2500_nm": 29}, "structure": {"cell": {"a": 7.418, "c": 3.741}, "sites": [["Sc", "3f", 0.4073, 0, 0], ["Sc", "3g", 0.7493, 0, 0.5], ["Ni", "1a", 0, 0, 0], ["Si", "2d", "1/3", "2/3", 0.5]], "relaxed_in": "r²SCAN", "starting_structure": "a calculated one from the Open Quantum Materials Database"}, "ground_state": {"method": "r²SCAN", "program": "dft", "energy_above_hull_meV_per_atom": 50, "magnetic_order": "ferromagnetic"}, "notes_on_the_results": {"notes": ["The free electrons' plasma energy is 2.35 eV (1.3 across c and 3.6 along c). The plasmon is given for light polarised along c, where the crystal conducts best. That polarisation's ε₁ first rises through zero at 0.83 eV, but with an ε₂ of 29 that is too damped to count as a plasmon. The lowest zero that is sharp, or has little loss, is the plasmon at 14.75 eV.", "Up to 8 eV, the mean ε₂ of the transitions between bands has local peaks of 17 at 2.4 eV and 7.5 at 6.2 eV. For light polarised along c, the ε₂ of the transitions between bands is already over 1 at 0.3 eV, the lowest energy that is looked at, so no onset is given. A clear window, in which it stays under 1 just above the plasmon, is looked for only where the plasmon lies under 5 eV.", "At 633 nm, depending on the polarisation, it reflects 40% across c and 37% along c, a contrast of 3 points.", "Between 0.5 and 5 eV, a small sphere of it in water absorbs with its most prominent peak at 1.89 eV, where its cross-section for each volume is 15 μm² per μm³ and ε is 2.5 + 9.8i for the polarisation that absorbs most. By 5 eV that cross-section has risen further, to 61. The sphere's plasmon needs ε₁ near −3.5 and a small ε₂.", "From 3.48 eV to 4.13 eV, ε₁ is negative for one polarisation and positive for another, and that is the widest of several such stretches. But to count as hyperbolic it has to be larger in size than ε₂ in both, and no such range is 0.05 eV wide. Within that stretch it comes nearest at 3.67 eV, where ε is −0.98 + 11i across c and 0.84 + 10i along c."]}, "run_times": {"this_property": ["r²SCAN single point with independent-particle optics (9 atoms, 637 k-points, 137 bands, k·p interpolation between the k-points, spin-polarised): 3.6 min on 4 vCPUs (AMD EPYC)."]}}